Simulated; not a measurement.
{"series": "Loss of OtBu from MCp2(OtBu) as a radical, in the gas", "what_changes": "the central atom, M", "about": "These values are gathered from the members' own records, and the series may have further members that aren't given here. A pair of members is compared in the methods that have both. The methods disagree on it if two put it in opposite orders, each by more than any stated margin, and it's otherwise too close to tell if one is within that margin. Signs are counted likewise. A percentage is null where the mean size is within the margin. Agreement between methods doesn't show that they're right.", "quantities": [{"quantity": "the reaction's enthalpy at 298 K, in kJ/mol", "methods_and_checks": ["Single points, in Gaussian bases, on PBE0-D3(BJ) structures, with shared vibrational and spin–orbit terms. CCSD(T) is in a triple-zeta basis, with MP2's correction to quadruple zeta. A member may never have been made. The check that follows covers only the members that are marked as within it. On 30 measured transition metals' bond enthalpies (nearly all to F, Cl or methyl, and none of them to Zr or Hf), ωB97M-V is off by a mean of 18 kJ/mol (4.8%), and passes the marks that were set beforehand."], "members": [{"member": "ScCp2(OtBu)", "note": "ωB97M-V's reaction energy is 29 kJ/mol below CCSD(T)'s 483 (both electronic), so the main value is unsure.", "ωB97M-V": 440.2, "PBE0-D3(BJ)": 426.0, "r²SCAN-D4": 433.0, "ωB97M(2)": 461.0, "CCSD(T)": 469.6}, {"member": "YCp2(OtBu)", "note": "The DFT code warned of YCp2 in CCSD(T) (large singles), so that method's value is less sure.", "ωB97M-V": 494.9, "PBE0-D3(BJ)": 469.6, "r²SCAN-D4": 469.4, "ωB97M(2)": 489.2, "CCSD(T)": 499.6}, {"member": "LaCp2(OtBu)", "note": "CCSD(T) is unsure for LaCp2, whose T1 diagnostic is 0.070.", "ωB97M-V": 487.2, "PBE0-D3(BJ)": 457.4, "r²SCAN-D4": 454.8, "ωB97M(2)": 480.9, "CCSD(T)": 489.5}], "agreement": {"margin": 4.0, "all methods": {"on_each_member's_sign": {"agree": 3, "disagree": 0}, "on_each_pair's_order": {"agree": 3, "disagree": 0}}, "PBE0-D3(BJ) against ωB97M-V": {"on_each_member's_sign": {"agree": 3, "disagree": 0}, "on_each_pair's_order": {"agree": 3, "disagree": 0}, "mean_difference": -23.1, "mean_absolute_difference_as_percent_of_the_mean_size": 4.9, "mean_absolute_difference_in_changes_between_members_as_percent_of_their_mean_size": 28.5}, "r²SCAN-D4 against ωB97M-V": {"on_each_member's_sign": {"agree": 3, "disagree": 0}, "on_each_pair's_order": {"agree": 3, "disagree": 0}, "mean_difference": -21.7, "mean_absolute_difference_as_percent_of_the_mean_size": 4.6, "mean_absolute_difference_in_changes_between_members_as_percent_of_their_mean_size": 46.1}, "ωB97M(2) against ωB97M-V": {"on_each_member's_sign": {"agree": 3, "disagree": 0}, "on_each_pair's_order": {"agree": 3, "disagree": 0}, "mean_difference": 2.93, "mean_absolute_difference_as_percent_of_the_mean_size": 2.3, "mean_absolute_difference_in_changes_between_members_as_percent_of_their_mean_size": 49.5}, "CCSD(T) against ωB97M-V": {"on_each_member's_sign": {"agree": 3, "disagree": 0}, "on_each_pair's_order": {"agree": 3, "disagree": 0}, "mean_difference": 12.1, "mean_absolute_difference_as_percent_of_the_mean_size": 2.6, "mean_absolute_difference_in_changes_between_members_as_percent_of_their_mean_size": 49.5}}}, {"quantity": "the length of the bond that breaks, in Å", "methods_and_checks": ["Relaxed in PBE0-D3(BJ), in the DFT code. On 33 measured gas-phase bond lengths, PBE0-D3(BJ) is off by a mean of 0.009 Å (0.5%), and passes the marks that were set beforehand."], "members": [{"member": "ScCp2(OtBu)", "PBE0-D3(BJ)": 1.87}, {"member": "YCp2(OtBu)", "PBE0-D3(BJ)": 2.013}, {"member": "LaCp2(OtBu)", "PBE0-D3(BJ)": 2.127}]}]}